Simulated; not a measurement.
{"fragment": "Mo(cyclo[CCHCHCHCHCH])", "formula": "MoC6H5", "covered_by": "Si*, 24 in the cell, or 17.7 a nm²", "face": "Mo₃Si(110)", "about": "Part of a network of reactions for the thermal atomic layer deposition of Mo3Si on itself. The slab was cut from the crystal at rev-vdW-DF2's lattice (a = 4.891 Å), and is 6.7 Å thick, with its lowest 44% of atoms held and Si outermost. In rev-vdW-DF2 it had the lowest surface energy of 15 endings of 5 low-index faces that aren't polar, each in its smallest cell, at chemical potentials midway between those of the film's equilibria with its two neighbouring solids. In rev-vdW-DF2's tests of this slab with Cl, CO and an adatom, a finer k-mesh than the energies' moved an energy of adsorption by up to 0.008 eV (0.5%), a wider cell (where the site was the same) by 0.005 eV (0.3%), and more held layers by 0.05 eV (3.1%), where the percentages are of those energies' mean size.", "method": "Plane-wave PAW DFT in our DFT code. rev-vdW-DF2 made the structures and vibrations, from starts that learned potentials proposed, and r²SCAN+rVV10, optB88-vdW and RPBE are single points on those structures. optB88-vdW is close kin to rev-vdW-DF2, so their agreement shows little. RPBE has no dispersion, so it binds large fragments too weakly, to the slab and to each other. A star marks what is adsorbed. Energies are electronic, with no zero-point energy unless they say so. PET-MAD ran with D3 dispersion. The slab is Mo48Si24, with its lowest 32 atoms held, in a cell of 1.35 nm² by 27.5 Å, with a dipole correction. Its k-mesh is 2×2 shifted for structures and 3×3 shifted for energies, which are extrapolated from a Gaussian smearing of 0.2 eV. Each energy had a search for lower electronic states. rev-vdW-DF2's also tested for a magnet, and the other methods have spin only where it found one. In a bond or a structure the slab's atoms are marked (s) and the layer's (l), and z is from the slab's highest atom under the layer alone. Atoms count as bonded within 1.22 times the sum of their covalent radii plus 0.1 Å, and hollows of different stacking aren't told apart. Wavenumbers are with the slab held still, so by the reduced mass the stretch of a bond to one of its atoms is too low, by up to about half where that atom is much the lighter. The layer is held still too, so the stretch of a heavy atom's bond to one of its light atoms can be several times too low. The layer serves as the surface. Its atoms stay near their places in the lowest arrangement found in which all touch the slab, and none of the slab's moves by over about 1.8 Å. Each energy is taken against that layer alone. Whatever the equation names is added to the whole layer. Whether such a layer would form, or last at a process's temperature, isn't tested here.", "the_layer_alone_in_rev-vdW-DF2": {"copies_by_their_bonds": {"Si to 1 Si": 7, "Si to 3 Mo and 2 Si": 5, "Si to 2 Mo and 2 Si": 4, "Si to 1 Mo": 3, "Si to 2 Mo and 1 Si": 2, "Si to 3 Mo and 1 Si": 2, "Si to 3 Mo and 3 Si": 1}, "contacts_of_bonding_length_between_copies": {"Si–Si": 40}}, "known_errors": ["Against 9 binding energies of H, O and small molecules on Ru, Rh and Ir, derived from measurements, the mean absolute error was 0.33 eV (29% of the mean size) in rev-vdW-DF2, 0.49 (43%) in r²SCAN+rVV10, 0.33 (29%) in optB88-vdW and 0.29 (25%) in RPBE. In rev-vdW-DF2, all of them were too strong. RPBE's error is mostly that of NH₃ and two alkanes, which it binds too weakly or not at all. In rev-vdW-DF2, 7 differences between them of over 0.2 eV (0.61 on average) were 25% off, and 100% had the right sign. So rev-vdW-DF2 missed our pass mark (0.2 eV and 25%, with differences under 50% off and 85% right in sign). Trends between faces are barely tested. No measured case had a halogen, a precursor or a large ligand, or was on Mo or a compound.", "In all 26 whole reactions that were checked against tabulated enthalpies (of metal halides, carbonyls and RuO₄), all four methods put the way from the gaseous precursor to the film too far uphill, by a mean 1.6 to 1.9 eV a molecule (47% to 57% of the mean size). Their spread doesn't show this error, and how it's shared among the steps is unknown.", "That check is of clean faces. Among spectators only two values were checked, water's binding among O on Ru and CO's barrier to burning among O on Rh (with 0.44 of a layer, against the measured 0.5), and the mean absolute error was 0.18 eV (20% of the mean size) in rev-vdW-DF2, 0.33 (37%) in r²SCAN+rVV10, 0.18 (21%) in optB88-vdW and 0.27 (30%) in RPBE. These are too few for a pass.", "A lower arrangement may exist. A fragment that is no step's reactant has seldom had such a start.", "Of 161 random states and tops on covered faces, a search twice as long from another seed found one lower by over 0.1 eV for 29 (18%), by 1.12 eV at most, and only a higher one for 25. It found one for 1 of the 2 that had none.", "In 14 random cases with no spin in the narrower cells, VASP's r²SCAN+rVV10 gave the saddles' heights over their two ends within 0.008 eV of this program's on average (1.0% of their mean size), and 0.04 eV at worst."], "search": "The learned potential PET-MAD relaxed 112 starts, and then 96 changes to the lowest. Another learned potential relaxed the lowest again, with more starts. DFT relaxed 5 of the proposed structures.", "reaction": "Mo(solid) + 6 CH4(g) → Mo(cyclo[CCHCHCHCHCH])* + 9.5 H2(g)", "its_energy_eV": {"covered": {"rev-vdW-DF2": 5.63, "r²SCAN+rVV10": 6.18, "optB88-vdW": 5.63, "RPBE": 7.14, "range": "1.51 eV, 25% of their mean size (0.55 eV without RPBE)", "signs": "agree"}, "clean": {"rev-vdW-DF2": 5.83, "r²SCAN+rVV10": 6.66, "optB88-vdW": 5.86, "RPBE": 7.54}}, "rise_from_the_clean_face_eV": {"rev-vdW-DF2": -0.19, "r²SCAN+rVV10": -0.48, "optB88-vdW": -0.23, "RPBE": -0.4, "range": "0.29 eV, 89% of their mean size (0.29 eV without RPBE)", "signs": "agree"}, "in_rev-vdW-DF2": {"bonded": "Mo to 4 Si; C to 1 Si", "bonded_on_the_clean_face": "Mo to 3 Mo and 2 Si; C to 1 Si", "bonds_to_the_slab_Å": {"Mo1–Si(l)": [2.43, 2.51, 2.54, 2.57], "C2–Si(l)": [1.92]}, "own_bonds_Å": {"Mo1–C2": 2.36, "Mo1–C3": 2.29, "C2–C3": 1.44, "Mo1–C5": 2.35, "C3–C5": 1.43, "Mo1–C7": 2.34, "C5–C7": 1.41, "Mo1–C9": 2.31, "C7–C9": 1.43, "Mo1–C11": 2.35, "C2–C11": 1.42, "C9–C11": 1.43}, "bader_charge_e": -0.4, "bader_charges_e": {"Mo1": 0.6, "C2": -0.72, "C3": -0.13, "C5": -0.1, "C7": -0.1, "C9": -0.12, "C11": -0.1}, "work_function_eV": {"the_layer_alone": 4.65, "with_it": 3.84}, "structure_Å": "Mo1 0.00 0.00 3.55; C2 -1.79 1.39 4.20; C3 -2.11 0.01 4.45; H4 -3.00 -0.43 4.01; C5 -1.31 -0.80 5.32; H6 -1.60 -1.84 5.50; C7 -0.11 -0.30 5.86; H8 0.53 -0.93 6.48; C9 0.26 1.05 5.59; H10 1.18 1.46 5.99; C11 -0.60 1.89 4.81; H12 -0.30 2.92 4.63; Si(l) -0.57 0.28 1.06; Si(l) 1.22 1.76 2.39; Si(l) -0.61 -1.98 2.12; Si(l) 2.13 -1.24 2.93; Si(l) -2.85 2.38 2.96"}, "doubts": ["Some of these results are doubtful; see the notes after them."], "notes_on_the_results": {"doubts": ["Mo(cyclo[CCHCHCHCHCH])* moves an atom of the slab or the layer by 1.52 Å, so it doesn't simply lie on the face as that was cut."]}, "run_times": ["a search for a fragment's layers with the learned potential PET-MAD (104 atoms): 2,033 s on 16 vCPUs (AMD EPYC).", "anneals by molecular dynamics, and relaxations with a learned potential, and not DFT (96 atoms): 96 s on one shared H100.", "relaxations with a learned potential, and not DFT, 2 runs (96 to 108 atoms): 3 to 15 s each on one shared H100.", "rev-vdW-DF2 relaxation of a slab in our DFT code, 10 runs (96 to 108 atoms): 106 to 982 s each on 16 vCPUs (AMD EPYC, Intel Xeon).", "rev-vdW-DF2 single point on a slab in our DFT code, with a search for lower electronic states, 4 runs (96 to 108 atoms): 53 to 784 s each on 16 vCPUs (AMD EPYC, Intel Xeon).", "a search for a fragment's poses with the learned potential PET-MAD (108 atoms): 1,665 s on 16 vCPUs (AMD EPYC).", "r²SCAN+rVV10 single point on a slab in our DFT code, with a search for lower electronic states, 2 runs (96 to 108 atoms): 182 to 452 s each on 16 vCPUs (AMD EPYC, Intel Xeon).", "optB88-vdW single point on a slab in our DFT code, with a search for lower electronic states, 2 runs (96 to 108 atoms): 82 to 84 s each on 16 vCPUs (AMD EPYC, Intel Xeon).", "RPBE single point on a slab in our DFT code, with a search for lower electronic states, 2 runs (96 to 108 atoms): 48 to 76 s each on 16 vCPUs (AMD EPYC, Intel Xeon).", "rev-vdW-DF2 force constants of an adsorbate by finite differences in our DFT code, 2 runs (108 atoms): 1,132 to 1,523 s each on 16 vCPUs (Intel Xeon)."]}